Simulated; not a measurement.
{"formula": "PtP2", "space_group": "Pnnm", "property": "orbital make-up of the electronic states", "method": {"name": "r²SCAN, with Löwdin's projections of the states", "program": "our DFT code", "known_error": "In our tests on 61 crystals, our DFT code and VASP agreed within 0.05 eV on a centre and 1 point on a share nine times in ten, but another choice of orbitals often changes a share by 10 to 60% of itself, and typically moves a centre by 0.1 eV, or by 0.3 for an early metal's d and 0.7 for a metal's p."}, "notes": ["Our DFT code projects the states on free atoms' orbitals, made orthogonal by Löwdin's method, and our own script averages over energy, so counts and shares are approximate.", "A shell's centre is the mean energy of the middle 80% of its filled states, over all its element's atoms, and its marks are the means around their 10% and 90% points. Its count includes its share of the bonds, so a formally empty shell has one too.", "Energies are from the valence-band top, and states are counted down to −12 eV, or −17 for P 3p. A shell may have gaps between its marks, so its centre is a mean and needn't be a level. Weight in a distant band can pull a mark far out, and the centre too.", "The shares of the highest filled and the lowest empty state are means over any states that are degenerate with them. Those within 0.3 eV can differ, since a flatter band nearby can outweigh that state.", "The rest of the states lies in shells that aren't named, such as most elements' outer s, or in no orbital, as between the atoms. At the lowest empty state it is so large that the named shells are a poor description. Most metals' empty p shells aren't projected on, so their neighbours' counts and shares take in part of that weight.", "These states are calculated without spin–orbit coupling, which would split Pt 5d."], "caution": "The crystal's structure or ground state is in some doubt; see the notes after the results.", "structure": {"cell": {"a": 4.542, "b": 5.733, "c": 3.701}, "sites": [["Pt", "2a", 0, 0, 0], ["P", "4g", 0.1938, 0.386, 0]], "relaxed_in": "r²SCAN", "starting_structure": "a calculated one from the Alexandria database"}, "values": {"filled_shells": {"Pt 5d": {"electrons_per_atom": 8.6, "centre_eV": -5.29, "lower_mark_eV": -7.7, "upper_mark_eV": -3.3}, "P 3p": {"electrons_per_atom": 3.5, "centre_eV": -4.84, "lower_mark_eV": -9.1, "upper_mark_eV": -1.7}}, "shares_within_0.3_eV_of_the_valence_band_top_percent": {"P 3p": 86, "Pt 5d": 6, "the rest": 8}, "shares_within_0.3_eV_of_the_conduction_band_bottom_percent": {"Pt 5d": 46, "P 3p": 17, "the rest": 37}, "shares_of_the_highest_filled_state_percent": {"P 3p": 88, "Pt 5d": 4, "the rest": 8}, "shares_of_the_lowest_empty_state_percent": {"Pt 5d": 51, "P 3p": 8, "the rest": 40}}, "ground_state": {"method": "r²SCAN", "program": "our DFT code", "energy_above_hull_meV_per_atom": 40, "magnetic_order": "none"}, "notes_on_the_results": {"notes": ["The remaining notes are on the crystal's structure and ground state.", "The crystal lies 40 meV per atom above another structure of this formula, a measured one (COD 9015002) in space group Pa-3.", "In r²SCAN, a gap as narrow as this crystal's is often half the real one, or less."]}, "run_times": {"this_property": ["Our DFT code, r²SCAN single point with density of states (6 atoms, 280 k-points, 1,800-point k-mesh for the density of states): 9 s on 16 vCPUs (AMD EPYC)."]}}